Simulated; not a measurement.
{"formula": "Hf2Pd5Pt", "space_group": "Pbam", "property": "orbital make-up of the electronic states", "method": {"name": "r²SCAN, with Löwdin's projections of the states", "program": "our DFT code", "known_error": "In our tests on 61 crystals, our DFT code and VASP agreed within 0.05 eV on a centre and 1 point on a share nine times in ten, but another choice of orbitals often changes a share by 10 to 60% of itself, and typically moves a centre by 0.1 eV, or by 0.3 for an early metal's d and 0.7 for a metal's p."}, "notes": ["Our DFT code projects the states on free atoms' orbitals, made orthogonal by Löwdin's method, and our own script averages over energy, so counts and shares are approximate.", "A shell's centre is the mean energy of the middle 80% of its filled states, over all its element's atoms, and its marks are the means around their 10% and 90% points. Its count includes its share of the bonds, so a formally empty shell has one too.", "Energies are from the Fermi level, and states are counted down to −12 eV, or −17 for Hf 5d. A shell may have gaps between its marks, so its centre is a mean and needn't be a level. Weight in a distant band can pull a mark far out, and the centre too.", "Densities of states are of both spins, and are converged to about 5%, except beside narrow peaks and in dips. Those at the Fermi level are averaged over about 0.1 eV, so beside a steep edge they take in its tail.", "These states are calculated without spin–orbit coupling, which would split Hf 5d and Pt 5d."], "caution": "Some of these results are doubtful; see the notes after them.", "structure": {"cell": {"a": 5.64, "b": 11.287, "c": 3.977}, "sites": [["Hf", "4g", 0.2458, 0.3758, 0], ["Pd", "2b", 0, 0, 0.5], ["Pd", "4g", 0.2461, 0.1261, 0], ["Pd", "4h", 0.0041, 0.7499, 0.5], ["Pt", "2d", 0, 0.5, 0.5]], "relaxed_in": "r²SCAN", "starting_structure": "a calculated one from the Alexandria database"}, "values": {"filled_shells": {"Hf 5d": {"electrons_per_atom": 2.7, "centre_eV": -4.4, "lower_mark_eV": -6.5, "upper_mark_eV": -1.9}, "Pd 4d": {"electrons_per_atom": 9.2, "centre_eV": -4.29, "lower_mark_eV": -6.2, "upper_mark_eV": -2.4}, "Pt 5d": {"electrons_per_atom": 9.0, "centre_eV": -4.56, "lower_mark_eV": -6.4, "upper_mark_eV": -2.3}}, "states_at_the_fermi_level_per_eV_per_atom": 0.11, "mean_states_per_eV_per_atom_in_ranges_from_the_fermi_level": {"−1.5 to 0 eV": 0.099, "−0.3 to 0 eV": 0.069, "0 to 0.3 eV": 0.31, "0 to 1.5 eV": 1.1}, "shares_at_the_fermi_level_percent": {"Hf 5d": 22, "Pd 4d": 15, "Pt 5d": 3, "the rest": 60}, "states_at_the_fermi_level_per_eV_per_atom_of_its_element": {"Hf 5d": 0.099, "Pd 4d": 0.028, "Pt 5d": 0.026}}, "ground_state": {"method": "r²SCAN", "program": "our DFT code", "energy_above_hull_meV_per_atom": 6, "magnetic_order": "none"}, "notes_on_the_results": {"notes": ["Within 1.5 eV of the Fermi level the density of states, per eV and atom and averaged over about 0.1 eV, is highest (1.81) at +0.50 eV. It stays above half of that from +0.28 to +1.33 eV. Within 1.5 eV of the Fermi level it is lowest (0.033) at −0.45 eV.", "The rest of the states lies in shells that aren't named, such as most elements' outer s, or in no orbital, as between the atoms. At the Fermi level it is so large that the named shells are a poor description. Most metals' empty p shells aren't projected on, so their neighbours' counts and shares take in part of that weight."]}, "run_times": {"this_property": ["Our DFT code, r²SCAN single point with density of states (16 atoms, 252 k-points, 1,224-point k-mesh for the density of states): 2.5 min on 16 vCPUs (Intel Xeon)."]}}